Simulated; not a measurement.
{"formula": "Ba2YCu5S6", "space_group": "C2/m", "property": "large polarons", "method": {"name": "r²SCAN, by Fröhlich's model and Feynman's solution of it, from the band masses, the Born charges and the vibrations at Γ", "program": "dft", "known_error": "In our tests on six simple semiconductors and halides, the electrons' coupling lay within 20% of the value that follows from measurements in five (listed by Devreese, arXiv:cond-mat/0004497) and was half of it in CuCl (whose measured phonon we took from memory), and holes, edges of d or f bands and compounds of Pb, Bi or Po weren't tested."}, "notes": ["Masses are in electron masses, at the polar phonons' energy from each band edge, and α is the Fröhlich coupling. The model leaves out short-range forces, which can trap a carrier whatever its α.", "Here k is in the reciprocal vectors of the cell that is given.", "The remaining notes are on the crystal's structure and ground state.", "r²SCAN puts Cu's and Ag's filled d levels too high, so such a compound's gap is typically 0.6 to 1.1 eV too narrow, and can close."], "caution": "Some of these results are doubtful; see the notes after them.", "values": {"electron_frohlich_coupling": null, "electron_polaron_binding_meV": null, "electron_polaron_mass_m_e": null, "hole_frohlich_coupling": 1.68, "hole_polaron_binding_meV": 46, "hole_polaron_mass_m_e": 1.2, "mean_longitudinal_polar_phonon_meV": 27}, "structure": {"cell": {"a": 13.781, "b": 4.022, "c": 10.189, "beta": 91.82}, "sites": [["Ba", "4i", 0.2597, 0, 0.7712], ["Y", "2a", 0, 0, 0], ["Cu", "2d", 0, 0.5, 0.5], ["Cu", "4i", 0.114, 0, 0.4717], ["Cu", "4i", 0.4697, 0, 0.2486], ["S", "4i", 0.0633, 0, 0.2559], ["S", "4i", 0.3498, 0, 0.427], ["S", "4i", 0.3708, 0, 0.0586]], "relaxed_in": "r²SCAN", "starting_structure": "a guess, made by putting other elements into another crystal's structure, and relaxing or resizing it with learned potentials"}, "ground_state": {"method": "r²SCAN", "program": "dft", "energy_above_hull_meV_per_atom": 5, "magnetic_order": "none"}, "notes_on_the_results": {"notes": ["ε∞ is 7.25 and ε₀ is 15.1, and 1/ε∞ − 1/ε₀, as a mean over directions, is 0.0717. The longitudinal polar modes that screen most lie between 14 and 40 meV.", "Electrons, at the zone-boundary point k = (1, 0, −0.5): the conductivity mass is 0.31, and α uses ⟨√m⟩² = 0.94. Summed over the polar modes, α is 1.59, and with a mean phonon of 27 meV the length √(ħ/2mω) is 12.2 Å. The polaron is bound by 44.2 meV, and its mass is 0.39. With the band's anisotropy, the coupling is taken to add to the polaron's mass as α = 1.31 would in a round band. By direction and band, the masses run from about 0.33 to 37 or more, so one mass stands for them only roughly. None of these numbers for the electrons counts as a value, since in some directions their band turns back short of the energy at which its mass is fitted, which can make the conductivity mass several times too light, and since in r²SCAN another valley at the zone-boundary point k = (1, 0, 0), or a flat stretch of the band, lies within 0.05 eV of their edge, and the model leaves that out.", "Holes, at Γ: the conductivity mass is 0.84, and α uses ⟨√m⟩² = 1.0. Summed over the polar modes, α is 1.68, and with a mean phonon of 27 meV the length √(ħ/2mω) is 11.8 Å. The polaron is bound by 46.2 meV, and its mass is 1.2. With the band's anisotropy, the coupling is taken to add to the polaron's mass as α = 2.03 would in a round band. By direction and band, the masses run from about 0.39 to 2.7 or more, so one mass stands for them only roughly.", "With so narrow a calculated gap, ε∞ and a light band's mass can be far off, and the polarons' values with them."]}, "run_times": {"this_property": ["r²SCAN DFPT Γ-point phonons, permittivity and Born charges with their ground state (14 atoms, 96 k-points, further k-points of its own for the field's response): 53 s on 16 vCPUs (AMD EPYC).", "r²SCAN single point with band energies, 2 runs (14 atoms, 40 k-points, bands at 105 k-points): 20 to 22 s each on 16 vCPUs (Intel Xeon).", "r²SCAN single point with band energies, 2 runs (14 atoms, 40 k-points, bands at 5 k-points): 15 to 21 s each on 4 vCPUs (Intel Xeon).", "Together these used 28 vCPU-minutes."]}}